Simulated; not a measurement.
{"formula": "C14H12BBrN2O2", "space_group": "C2/m", "property": "effective masses", "method": {"name": "r²SCAN+rVV10 without spin–orbit coupling or phonons, as the bare bands' conductivity masses, averaged over each edge's carriers at 300 K", "program": "The DFT code and BoltzTraP2 26.3.1"}, "notes": ["A carrier's mass is the harmonic mean over directions.", "The distance to the next band is the least at one k-point, among the states within 0.1 eV of the edge.", "A density-of-states mass gives the effective density of states at 300 K, and can lie under the conductivity mass where a band isn't parabolic.", "Values are capped at 50 mₑ. A heavier mass is only rough, and the interpolation's noise can make it far too light.", "Coordinates of k are in the reciprocal axes of the conventional cell.", "The remaining notes are on the crystal's structure and ground state.", "In a crystal of molecules, the gap in r²SCAN+rVV10 was typically 35 to 45% narrower than by G₀W₀ in our tests."], "caution": "The crystal's structure or ground state is in some doubt; see the notes after the results.", "structure": {"cell": {"a": 11.872, "b": 11.597, "c": 9.624, "beta": 97.75}, "sites": [["C", "4i", 0.0744, 0, 0.2242], ["C", "4i", 0.1228, 0, 0.0968], ["C", "4i", 0.2908, 0, 0.5711], ["C", "4i", 0.3742, 0, 0.3142], ["C", "8j", 0.0514, 0.1075, 0.2828], ["C", "8j", 0.0768, 0.2066, 0.2163], ["C", "8j", 0.1243, 0.1977, 0.0905], ["C", "8j", 0.1463, 0.3952, 0.6243], ["C", "8j", 0.1878, 0.3969, 0.4959], ["H", "8j", 0.0133, 0.1099, 0.3791], ["H", "8j", 0.0616, 0.2912, 0.2571], ["H", "8j", 0.1332, 0.3143, 0.6763], ["H", "8j", 0.1438, 0.2756, 0.0357], ["H", "8j", 0.195, 0.0986, 0.8665], ["H", "8j", 0.2045, 0.316, 0.4461], ["B", "4i", 0.2434, 0, 0.716], ["O", "8j", 0.2231, 0.104, 0.7739], ["N", "8j", 0.1464, 0.099, 0.0319], ["Br", "4i", 0.4313, 0, 0.1383]], "relaxed_in": "r²SCAN+rVV10", "starting_structure": "a measured one from the Crystallography Open Database"}, "values": {"electron_mass_mₑ": 21, "electron_masses_by_direction_mₑ": {"along b": 7.7, "along c": "over 50", "normal to the bc plane": "over 50"}, "electron_density_of_states_mass_mₑ": 14, "effective_density_of_conduction_states_at_300_K_per_cm3": 1.3e+21, "conduction_bottom_at": "zone-boundary point k = (0.5, 0.5, −0.5)", "distance_to_the_next_conduction_band_eV": 0.49, "hole_mass_mₑ": 5.0, "hole_masses_by_direction_mₑ": {"along c": 1.7, "normal to the bc plane": "over 50", "along b": "over 50"}, "hole_density_of_states_mass_mₑ": 8.3, "effective_density_of_valence_states_at_300_K_per_cm3": 6e+20, "valence_top_at": "zone-boundary point k = (1, 0, −0.5)", "distance_to_the_next_valence_band_eV": 0.09}, "ground_state": {"method": "r²SCAN+rVV10", "program": "dft", "energy_above_hull_meV_per_atom": 248, "magnetic_order": "none"}, "notes_on_the_results": {"notes": ["The conduction band comes within 0.02 eV of its bottom at a point near k = (0, 0.6, 0.5) too.", "Electrons, whose edge lies at the zone-boundary point k = (0.5, 0.5, −0.5): 7.67 mₑ along b, 110 along c and 300 normal to the bc plane, with a harmonic mean of 21.0. Their band comes within 0.02 eV of that edge at a point near k = (0, 0.6, 0.5), where the gap counts as direct. Their density-of-states mass, with all bands and valleys, is 13.6 mₑ. At the edge's own wavevector, the next band lies 0.56 eV higher. Among the states within 0.1 eV of the edge, that vertical distance falls to about 0.49 eV.", "The valence band comes within 0.02 eV of its top at a point near k = (0, 0.6, 0.5) too.", "Holes, whose edge lies at the zone-boundary point k = (1, 0, −0.5): 1.71 mₑ along c, 150 normal to the bc plane and 340 along b, with a harmonic mean of 5.04. Their band comes within 0.02 eV of that edge at a point near k = (0, 0.6, 0.5), where the gap counts as direct. Their density-of-states mass, with all bands and valleys, is 8.26 mₑ. At the edge's own wavevector, the next band lies 0.21 eV lower. Among the states within 0.1 eV of the edge, that vertical distance falls to about 0.09 eV.", "The remaining notes are on the crystal's structure and ground state.", "Its volume ends 8% smaller and its cell's a ends 6% shorter than in the measured structure from which it began. The calculation leaves out thermal and zero-point expansion."], "on_the_method": {"known_error": "We have no test on crystals of molecules or on bands as narrow as its electrons' and holes', whose masses depend strongly on the functional, and whose real carriers often hop as small polarons."}}, "run_times": {"this_property": ["r²SCAN+rVV10 single point with band energies, 5 runs (64 atoms, 18 k-points): from 12 s (bands at 33 k-points) to 79 s (bands at 320 k-points) on 16 vCPUs, summing to 3.5 min.", "BoltzTraP2, band interpolation and Boltzmann transport (64 atoms, 6 bands, 310 irreducible k-points): 2 s on 4 vCPUs (AMD EPYC).", "Together these used 56 vCPU-minutes."]}}